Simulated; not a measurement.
{"material": "amorphous Hf₅₄Mg₃₄Si₁₂ oxide", "family": "amorphous high-κ oxides", "design": {"base": "Hf", "second": "Si", "second_percent": 12, "third": "Mg", "third_percent": 34, "fourth": null, "fourth_percent": 0, "nitrogen": 0}, "nominal_atomic_percent": {"Hf": 20.3, "Mg": 12.78, "O": 62.41, "Si": 4.51}, "method": "One cell of this glass, which learned potentials quenched from the melt and DFT then relaxed. One cell's values scatter about the glass's. Springs kept the hot anions from pairing. So fast a quench leaves more disorder than a real glass has, and the composition may really crystallise or unmix. VASP then calculated the cells in r²SCAN+rVV10 at one k-point, without spin. A cell counts as relaxed if no force is over 0.15 eV/Å. A learned potential proposes how the ions follow a strain or a field, and directions in which it slides are pinned. That can leave one cell's modulus a fifth too high. The moduli are Voigt's averages, an upper bound. Neighbours are counted within 1.32 times the cation's usual distance to its three nearest anions, and their means are over the cations. The mean bond length averages each kind of bond's median. The formation energy is from the elements' crystals and molecules, whose runs had their own cutoff and k-meshes, with no correction. The electrons' responses are plain r²SCAN's. The spectrum is of independent electrons on a finer mesh, with the empty bands raised by HSE06's shift. Tauc's line is fitted where α is 30,000 to 200,000 per cm, and no gap is given where it ends well below the cells' lowest transitions. The index is at 633 nm, from ε∞ in a finite field, with that spectrum's dispersion.", "check_against_measurements": {"summary": "Against measurements on dense films and bulk glasses of oxides and oxynitrides, this method's mean error, and its root-mean-square error in a change, were: density 1% low and 5% (45 cases); Young's modulus 18% low and 21% (29 cases); index 1% high and 3% (34 cases); dielectric constant κ 3% low and 37% (76 cases); Tauc gap 13% low and 23% (31 cases, and 1 with no value). Over amorphous materials of all sorts, they were 1% high and 2% for 50 bond lengths, and 1% high and 13% for 53 coordination numbers. No formation energy or thermal conductivity was compared.", "properties": {"density": {"bar": "met", "least_change_taken_as_resolved": "12%"}, "Young's modulus": {"bar": "missed, with an error in a change of 21% (23% among films), against a bar of 11% and 64% for predicting no change", "least_change_taken_as_resolved": "26%"}, "refractive index": {"bar": "missed, with an error in a change of 4.1% among films, against a bar of 3.5% and 19% for predicting no change", "least_change_taken_as_resolved": "7%"}, "dielectric constant κ": {"bar": "missed, with an error in a change of 37% (45% among films), against a bar of 15% and 90% for predicting no change", "least_change_taken_as_resolved": "57%"}, "Tauc gap": {"bar": "missed, with an error in a change of 23%, against a bar of 9% and 39% for predicting no change", "least_change_taken_as_resolved": "26%"}, "mean bond length": {"bar": "missed, with an error in a change of 2.7% among films, against a bar of 2% and 22% for predicting no change", "least_change_taken_as_resolved": "4%"}, "mean coordination number": {"bar": "missed, with an error in a change of 13% (15% among films), against a bar of 10% and 69% for predicting no change", "least_change_taken_as_resolved": "17%"}}}, "atoms_in_the_cell": {"Hf": 20, "Mg": 12, "O": 62, "Si": 5}, "density_g_per_cm3": 6.91, "youngs_modulus_gpa": 123.118, "mean_coordination": 5.459, "mean_bond_length_angstrom": 2.029, "formation_energy_ev_per_atom": -3.424, "bulk_modulus_gpa": 121.387, "shear_modulus_gpa": 46.252, "failures": [], "structure_from_the_learned_potential": {"cubic_cell_side_angstrom": 10.637, "positions_angstrom": {"Hf": [[10.626, 3.768, 2.88], [7.299, 2.885, 3.099], [10.566, 3.02, 6.53], [6.636, 0.069, 10.542], [0.879, 7.53, 8.257], [7.747, 5.119, 5.496], [8.91, 2.652, 0.226], [9.546, 7.225, 3.257], [6.887, 8.376, 2.17], [2.955, 2.109, 7.832], [1.451, 6.792, 4.711], [8.974, 5.141, 8.352], [9.638, 0.34, 2.693], [1.191, 4.066, 9.924], [3.134, 9.424, 10.146], [4.247, 6.025, 0.68], [5.28, 2.878, 9.871], [4.961, 2.313, 5.21], [7.597, 8.103, 8.803], [4.21, 9.579, 4.862]], "Mg": [[1.74, 9.404, 3.023], [3.032, 5.084, 6.534], [1.445, 7.14, 0.836], [4.487, 0.749, 2.13], [1.901, 1.417, 4.188], [9.875, 9.515, 10.333], [8.464, 1.119, 8.317], [7.172, 8.249, 5.497], [5.465, 0.015, 7.65], [10.284, 9.536, 5.625], [6.04, 5.659, 8.27], [7.367, 5.631, 0.779]], "O": [[1.628, 6.453, 6.666], [4.304, 4.8, 2.242], [0.831, 9.331, 7.152], [2.322, 5.569, 10.636], [6.431, 0.999, 6.076], [7.284, 2.056, 9.612], [4.886, 10.049, 9.576], [7.478, 6.978, 7.016], [8.361, 9.832, 5.852], [9.563, 8.045, 8.628], [8.684, 4.057, 4.006], [9.214, 2.335, 2.26], [0.216, 5.726, 9.022], [8.525, 6.849, 1.67], [3.413, 2.788, 3.873], [7.263, 10.157, 8.519], [7.688, 8.856, 0.119], [0.386, 10.52, 4.109], [4.986, 8.874, 6.744], [3.029, 8.083, 8.451], [5.712, 1.681, 3.418], [9.617, 4.835, 6.429], [2.724, 8.339, 4.58], [2.274, 0.233, 8.786], [9.571, 3.306, 8.91], [6.292, 3.855, 4.729], [1.463, 3.668, 7.781], [7.74, 6.084, 9.573], [5.817, 9.927, 1.59], [5.299, 4.903, 9.99], [7.247, 4.409, 7.388], [0.697, 2.047, 10.518], [2.783, 0.397, 0.825], [0.858, 7.731, 2.588], [0.627, 2.936, 4.737], [8.2, 1.148, 4.055], [2.883, 5.294, 4.505], [5.922, 6.822, 1.425], [0.057, 5.596, 3.716], [0.361, 10.322, 1.229], [3.824, 0.692, 5.991], [5.553, 7.523, 8.962], [1.087, 1.285, 6.903], [3.833, 3.365, 6.523], [3.349, 7.898, 0.835], [10.142, 0.225, 8.84], [3.141, 3.066, 9.636], [8.949, 1.689, 6.506], [1.088, 8.493, 10.065], [8.587, 0.614, 0.649], [1.016, 1.756, 2.428], [8.72, 9.188, 2.908], [4.91, 1.774, 8.289], [4.483, 6.218, 7.104], [5.381, 1.637, 0.675], [10.364, 7.75, 5.104], [7.775, 6.78, 4.317], [7.374, 3.698, 1.189], [1.84, 4.236, 2.311], [5.885, 8.845, 4.054], [3.236, 10.627, 3.446], [10.255, 4.215, 0.783]], "Si": [[0.859, 0.073, 7.992], [7.948, 0.731, 5.594], [3.139, 4.271, 3.243], [1.304, 1.048, 0.995], [4.456, 7.686, 7.767]]}}, "structure_relaxed_by_dft": {"cubic_cell_side_angstrom": 10.627, "positions_angstrom": {"Hf": [[10.608, 3.773, 2.892], [7.282, 2.922, 3.062], [10.524, 3.046, 6.587], [6.677, 0.045, 10.521], [0.893, 7.489, 8.225], [7.713, 5.165, 5.495], [8.953, 2.663, 0.188], [9.56, 7.22, 3.234], [6.895, 8.325, 2.266], [2.959, 2.089, 7.821], [1.457, 6.786, 4.693], [9.049, 5.333, 8.3], [9.63, 0.384, 2.729], [1.219, 4.041, 9.928], [3.13, 9.43, 10.146], [4.245, 6.019, 0.686], [5.294, 2.862, 9.872], [4.966, 2.332, 5.21], [7.585, 8.074, 8.757], [4.168, 9.598, 4.882]], "Mg": [[1.722, 9.416, 3.02], [3.004, 5.052, 6.538], [1.424, 7.128, 0.807], [4.535, 0.713, 2.13], [1.888, 1.439, 4.216], [9.835, 9.609, 10.515], [8.429, 1.08, 8.284], [7.123, 8.262, 5.479], [5.436, 0.001, 7.646], [10.269, 9.513, 5.626], [6.041, 5.623, 8.242], [7.357, 5.639, 0.75]], "O": [[1.634, 6.443, 6.65], [4.33, 4.79, 2.251], [0.784, 9.309, 7.181], [2.348, 5.545, 0.035], [6.388, 0.961, 6.044], [7.313, 2.016, 9.599], [4.887, 10.029, 9.591], [7.318, 6.926, 6.914], [8.343, 9.82, 5.807], [9.481, 7.572, 8.227], [8.643, 4.14, 3.933], [9.19, 2.357, 2.249], [0.322, 5.695, 9.064], [8.518, 6.852, 1.645], [3.401, 2.798, 3.909], [7.231, 10.119, 8.461], [7.826, 8.843, 0.017], [0.39, 10.532, 4.138], [4.925, 8.866, 6.745], [3.023, 8.067, 8.489], [5.702, 1.705, 3.408], [9.613, 4.87, 6.379], [2.69, 8.365, 4.59], [2.245, 0.207, 8.809], [9.628, 3.397, 8.89], [6.288, 3.855, 4.749], [1.505, 3.669, 7.76], [7.69, 6.08, 9.532], [5.895, 9.882, 1.582], [5.277, 4.892, 9.978], [7.307, 4.413, 7.375], [0.674, 2.014, 10.522], [2.817, 0.425, 0.833], [0.884, 7.719, 2.582], [0.579, 2.938, 4.772], [8.179, 1.187, 4.048], [2.903, 5.306, 4.504], [5.92, 6.838, 1.411], [0.077, 5.602, 3.699], [0.434, 10.307, 1.321], [3.77, 0.712, 6.031], [5.579, 7.533, 8.943], [1.02, 1.292, 6.975], [3.858, 3.362, 6.546], [3.319, 7.9, 0.83], [10.069, 0.152, 8.875], [3.152, 3.025, 9.65], [8.911, 1.689, 6.502], [0.961, 8.481, 10.04], [8.641, 0.604, 0.667], [1.014, 1.793, 2.45], [8.746, 9.202, 2.866], [4.923, 1.758, 8.291], [4.436, 6.187, 7.151], [5.429, 1.599, 0.675], [10.35, 7.74, 5.077], [7.727, 6.854, 4.237], [7.373, 3.7, 1.134], [1.846, 4.233, 2.322], [5.845, 8.864, 4.057], [3.235, 0.02, 3.448], [10.276, 4.207, 0.796]], "Si": [[0.817, 0.055, 8.035], [7.92, 0.735, 5.577], [3.148, 4.272, 3.248], [1.332, 1.064, 1.032], [4.44, 7.668, 7.776]]}}, "run_times": ["melt and quench on the learned potential PET-MAD-S 1.6 (with VASP's single points, to correct its pressure), 6 runs (98 to 101 atoms): 6,036 to 9,902 s each on 4 vCPUs (AMD EPYC).", "r²SCAN+rVV10 relaxation in VASP, 6 runs (98 to 101 atoms): 266 to 395 s each on 16 vCPUs (AMD EPYC, Intel Xeon).", "r²SCAN response to a field in VASP, 4 runs (101 atoms): 746 to 2,400 s each on 16 vCPUs (AMD EPYC, Intel Xeon).", "r²SCAN+rVV10 force constants in VASP, 4 runs (101 atoms): 721 to 980 s each on 16 vCPUs (AMD EPYC).", "r²SCAN+rVV10 elastic constants in VASP, 6 runs (98 to 101 atoms): 674 to 1,117 s each on 16 vCPUs (AMD EPYC, Intel Xeon).", "HSE06 levels in VASP, 4 runs (101 atoms): 121 to 176 s each on 16 vCPUs (AMD EPYC, Intel Xeon).", "r²SCAN optical spectrum in VASP, 4 runs (101 atoms): 435 to 739 s each on 16 vCPUs (AMD EPYC, Intel Xeon)."]}